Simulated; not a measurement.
{"formula": "Fe2(HPO3)3", "space_group": "P6_3/m", "property": "Raman spectrum", "method": {"name": "harmonic modes at Γ, from force constants by displacements in r²SCAN+U, and Raman tensors by perturbation theory in PBEsol, with Placzek's formula for a powder's areas at 532 nm and 300 K, off resonance", "program": "The DFT code, with our own scripts for the modes, their symmetries and their areas", "known_error": "In our tests on 11 magnets with a gap, ten of them with a U, half of 62 measured Raman lines were met within 1.2%, and nine in ten within 3.8%."}, "notes": ["Strongest means of largest area. Widths aren't calculated, and a narrow line may stand taller.", "At third order the DFT code takes a magnet only in a GGA without a U, whose gap is usually far too narrow, and the response may then be several times too large. So the lines' areas, the permittivity and any longitudinal frequency are unsettled, and nothing that rests on them counts as a value.", "Only a few kinds of bond are examined in naming a mode's motion, so it may also stretch others.", "Scattering by magnons is left out.", "The remaining notes are on the crystal's structure and ground state.", "In our tests on oxides, the gap in r²SCAN with a U missed measured ones by 0.5 eV on average, and was about as often too wide as too narrow.", "r²SCAN+U can choose the wrong magnetic order, or give one to a crystal that really has none."], "caution": "Some of these results are doubtful; see the notes after them.", "values": {"lines_allowed_by_symmetry": 27, "strongest_line_cm-1": null, "strongest_line_percent_of_area": null, "strongest_line_efficiency_1e-9_per_cm_per_sr": null, "total_efficiency_1e-9_per_cm_per_sr": null, "lines": [{"frequency_cm-1": 97, "symmetry": "E1g", "area_percent_of_strongest": null, "kinetic_energy_and_motion": "O 65%, Fe 33%; turns HPO₃ groups"}, {"frequency_cm-1": 128, "symmetry": "E2g", "area_percent_of_strongest": null, "kinetic_energy_and_motion": "Fe 41%, O 41%, P 17%"}, {"frequency_cm-1": 131, "symmetry": "E1g", "area_percent_of_strongest": null, "kinetic_energy_and_motion": "O 42%, Fe 29%, P 28%; shifts HPO₃ groups"}, {"frequency_cm-1": 147, "symmetry": "Ag", "area_percent_of_strongest": null, "kinetic_energy_and_motion": "O 74%, P 22%"}, {"frequency_cm-1": 185, "symmetry": "E2g", "area_percent_of_strongest": null, "kinetic_energy_and_motion": "O 58%, P 34%; shifts HPO₃ groups"}, {"frequency_cm-1": 185, "symmetry": "Ag", "area_percent_of_strongest": null, "kinetic_energy_and_motion": "O 66%, P 25%; shifts HPO₃ groups"}, {"frequency_cm-1": 211, "symmetry": "E1g", "area_percent_of_strongest": null, "kinetic_energy_and_motion": "O 92%; turns HPO₃ groups"}, {"frequency_cm-1": 230, "symmetry": "Ag", "area_percent_of_strongest": null, "kinetic_energy_and_motion": "Fe 51%, O 34%"}, {"frequency_cm-1": 243, "symmetry": "E2g", "area_percent_of_strongest": null, "kinetic_energy_and_motion": "O 79%, P 19%"}, {"frequency_cm-1": 367, "symmetry": "E1g", "area_percent_of_strongest": null, "kinetic_energy_and_motion": "O 53%, Fe 32%; stretches Fe–O"}, {"frequency_cm-1": 370, "symmetry": "Ag", "area_percent_of_strongest": null, "kinetic_energy_and_motion": "O 46%, Fe 29%, P 23%"}, {"frequency_cm-1": 380, "symmetry": "E2g", "area_percent_of_strongest": null, "kinetic_energy_and_motion": "O 46%, Fe 41%"}, {"frequency_cm-1": 445, "symmetry": "E2g", "area_percent_of_strongest": null, "kinetic_energy_and_motion": "O 69%, P 21%; bends HPO₃ groups"}, {"frequency_cm-1": 469, "symmetry": "Ag", "area_percent_of_strongest": null, "kinetic_energy_and_motion": "O 63%, P 23%; bends HPO₃ groups"}, {"frequency_cm-1": 511, "symmetry": "E1g", "area_percent_of_strongest": null, "kinetic_energy_and_motion": "O 82%; bends HPO₃ groups"}, {"frequency_cm-1": 544, "symmetry": "E2g", "area_percent_of_strongest": null, "kinetic_energy_and_motion": "O 55%, P 40%; bends HPO₃ groups"}, {"frequency_cm-1": 569, "symmetry": "Ag", "area_percent_of_strongest": null, "kinetic_energy_and_motion": "O 60%, P 38%; bends HPO₃ groups"}, {"frequency_cm-1": 969, "symmetry": "E2g", "area_percent_of_strongest": null, "kinetic_energy_and_motion": "O 58%, P 35%; stretches P–O"}, {"frequency_cm-1": 1001, "symmetry": "E1g", "area_percent_of_strongest": null, "kinetic_energy_and_motion": "H 78%, P 17%; bends HPO₃ groups"}, {"frequency_cm-1": 1002, "symmetry": "Ag", "area_percent_of_strongest": null, "kinetic_energy_and_motion": "H 75%, P 18%; bends HPO₃ groups"}, {"frequency_cm-1": 1007, "symmetry": "E2g", "area_percent_of_strongest": null, "kinetic_energy_and_motion": "H 76%, O 20%; bends HPO₃ groups"}, {"frequency_cm-1": 1034, "symmetry": "Ag", "area_percent_of_strongest": null, "kinetic_energy_and_motion": "O 67%, P 22%; stretches P–O antisymmetrically"}, {"frequency_cm-1": 1062, "symmetry": "E2g", "area_percent_of_strongest": null, "kinetic_energy_and_motion": "O 75%, P 16%; stretches P–O"}, {"frequency_cm-1": 1080, "symmetry": "Ag", "area_percent_of_strongest": null, "kinetic_energy_and_motion": "O 83%; stretches P–O"}, {"frequency_cm-1": 1088, "symmetry": "E1g", "area_percent_of_strongest": null, "kinetic_energy_and_motion": "O 61%, P 28%; stretches P–O antisymmetrically"}, {"frequency_cm-1": 2513, "symmetry": "E2g", "area_percent_of_strongest": null, "kinetic_energy_and_motion": "H 97%; stretches P–H"}, {"frequency_cm-1": 2519, "symmetry": "Ag", "area_percent_of_strongest": null, "kinetic_energy_and_motion": "H 97%; stretches P–H"}], "optical_modes_by_where_symmetry_allows_them": {"Raman": "10Ag + 7E1g + 10E2g", "infrared": "6Au + 9E1u", "neither Raman nor infrared": "7Bg + 10Bu + 7E2u"}, "mean_electronic_permittivity_in_PBEsol": null}, "structure": {"cell": {"a": 8.055, "c": 7.4}, "sites": [["Fe", "4f", "1/3", "2/3", 0.0483], ["H", "6h", 0.0244, 0.1824, 0.25], ["P", "6h", 0.3554, 0.0465, 0.25], ["O", "6h", 0.1282, 0.5139, 0.25], ["O", "12i", 0.1632, 0.7308, 0.5779]], "relaxed_in": "r²SCAN+U (U = 2.5 eV on Fe)", "starting_structure": "a measured one from the Crystallography Open Database"}, "ground_state": {"method": "r²SCAN+U", "program": "dft", "energy_above_hull_meV_per_atom": 65, "magnetic_order": "antiferromagnetic"}, "notes_on_the_results": {"notes": ["By the unsettled areas, the line of largest area, at 211 cm⁻¹ and of symmetry E1g, has an efficiency of 1672 × 10⁻⁹ per cm and steradian, and 29% of the area of all the lines. Together, they have 5744 × 10⁻⁹ per cm and steradian.", "For the three strongest lines by the unsettled areas, the sites with at least 15% of the kinetic energy are: O2 (65%) and O1 (27%) in the E1g line at 211 cm⁻¹; O2 (42%), Fe (29%) and P (23%) in the Ag line at 370 cm⁻¹; O2 (61%) and P (28%) in the E1g line at 1088 cm⁻¹. An element's sites are numbered in the structure's order.", "With a least direct gap of only 1.26 eV in PBEsol, the Raman strengths are rough, and in our test a gap of 1.2 eV gave ZnO the wrong strongest line. They grow fast as a gap narrows, so any error in the gap shows in them, and a laser of 2.33 eV that is near the real gap, or above it, gives other strengths, by resonance.", "A separate calculation of its harmonic spectrum, by frozen waves, found no imaginary mode at its own wavevectors."]}, "run_times": {"this_property": ["r²SCAN+U finite-difference Γ-point phonons with their ground state (34 atoms, 3×3×3 k-mesh, spin-polarised): 7.0 min on 16 vCPUs (Intel Xeon).", "PBEsol single point, 2 runs (34 atoms, 3×3×3 k-mesh, spin-polarised): 13 to 19 s each on 4 vCPUs (Intel Xeon).", "PBEsol single point (34 atoms, 5×5×5 k-mesh, spin-polarised): 32 s on 16 vCPUs (Intel Xeon).", "PBEsol DFPT Raman tensors and χ⁽²⁾ with their ground state (34 atoms, 3×3×3 k-mesh, 4×4×4 k-mesh for the field's response in a reduced basis, spin-polarised): 68 min on 16 vCPUs (Intel Xeon).", "PBEsol single point with band energies, 3 runs (34 atoms, 5×5×5 k-mesh, spin-polarised): from 32 s (bands at 52 k-points) to 50 s (bands at 67 k-points) on 16 vCPUs (Intel Xeon), summing to 2.1 min.", "Together these used 21 vCPU-hours."]}}